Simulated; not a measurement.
{"formula": "Cs2UI5Cl", "space_group": "I4mm", "property": "electric field gradients and quadrupole couplings", "method": {"name": "r²SCAN+U (U = 1 eV on uranium)", "program": "dft", "known_error": "In our tests on 74 crystals, none a known magnet or with a U, 83 quadrupole couplings lay typically 10% from the measured ones, but small ones can be far off, and in four salts with nearly degenerate d orbitals Fe's Mössbauer splittings were mostly 1.6 to 3 times too large."}, "notes": ["The gradients are for atoms at rest. Vzz is the tensor's principal value of largest size. A coupling is the size of eQVzz/h, for the isotope's tabulated quadrupole moment Q (Stone, IAEA, INDC(NDS)-0833, 2021). A site's number counts its element's sites in the structure's order.", "Spin–orbit coupling is left out, which can move the gradients at and beside U and I. In our tests it moved some heavy elements' by next to nothing, and Bi's in Bi₂Se₃ by over half.", "The remaining notes are on the crystal's structure and ground state.", "The ground state's moments on uranium are the spins alone, without the orbital moments that spin–orbit coupling brings. The real moments on uranium, and their order, may be quite different, or they may vanish.", "In our tests on UO₂, CeO₂ and CeF₃, the gap in r²SCAN+U was about 1 to 3 eV too narrow (against the measured gaps in Chen and Kaltsoyannis, J. Phys. Chem. C 126, 11426, 2022; Lukens et al., Chemical Science, 2023; and Itoh et al., Journal of Luminescence, 2009).", "With spin–orbit coupling a gap in r²SCAN+U is usually too narrow, so it needn't be nearer the real one than the gap without.", "r²SCAN+U can choose the wrong magnetic order, or give one to a crystal that really has none."], "caution": "The crystal's structure or ground state is in some doubt; see the notes after the results.", "values": {"sites": {"Cs": {"Vzz_1e21_V_per_m2": 1.24, "asymmetry": 0.06, "isotope": "133Cs", "quadrupole_coupling_size_MHz": 0.103, "highest_NQR_line_MHz": 0.022}, "U": {"Vzz_1e21_V_per_m2": null}, "I1": {"Vzz_1e21_V_per_m2": 10.2, "asymmetry": 0.12, "isotope": "127I", "quadrupole_coupling_size_MHz": 170, "highest_NQR_line_MHz": 50.7}, "I2": {"Vzz_1e21_V_per_m2": 10.7, "asymmetry": 0.3, "isotope": "127I", "quadrupole_coupling_size_MHz": 178, "highest_NQR_line_MHz": 52.4}, "Cl": {"Vzz_1e21_V_per_m2": 2.29, "asymmetry": 0.27, "Vzz_axis": "along c (towards a neighbouring U)", "isotope": "35Cl", "quadrupole_coupling_size_MHz": 4.52, "highest_NQR_line_MHz": 2.29}}}, "structure": {"cell": {"a": 8.584, "c": 11.525}, "sites": [["Cs", "4b", 0, 0.5, 0], ["U", "2a", 0, 0, 0.2454], ["I", "2a", 0, 0, 0.5054], ["I", "8c", 0.2502, 0.2502, 0.2508], ["Cl", "2a", 0, 0, 0.0218]], "relaxed_in": "r²SCAN+U (U = 1 eV on uranium)", "starting_structure": "a calculated one from the Alexandria database"}, "ground_state": {"method": "r²SCAN+U", "program": "dft", "energy_above_hull_meV_per_atom": 5, "magnetic_order": "antiferromagnetic", "kind_of_order_is_decided_in_this_method": false}, "notes_on_the_results": {"notes": ["In 10²¹ V/m², Vzz comes out as +11.4 (asymmetry 0.62) at U. That isn't given as a value, since the f shell may be partly filled, and this calculation can't be relied on for which of its orbitals are filled.", "By Löwdin's projections, Cl's p orbital along the axis of Vzz holds 1.73 electrons, and the two across it 1.81 each on average. These counts move charge from anions to cations, so they compare only between sites with like neighbours, and to about 0.03 electron. In our tests an imbalance of under 0.2 electron followed the gradient poorly.", "The gradients are those of the magnetic state, whose order, uneven filling of the orbitals or slight distortion can give a site a gradient or an asymmetry that the structure's symmetry forbids. Where it makes a site's atoms differ, the largest is given. Vzz runs from +10.0 to +10.7 at I2. An NQR line leaves out the hyperfine field of that order, which would split it.", "The remaining notes are on the crystal's structure and ground state.", "The magnetic order is undecided, since the lowest states are too close to rank with confidence. The spins lie 8.3 Å or more apart and hardly couple, so they would be paramagnetic at all but the lowest temperatures.", "An order of the f orbitals strains the crystal by up to 0.8%, which is averaged out in the structure that is given.", "The electrons with a U may settle in several states, and this is the lowest that a search found in this cell."]}, "run_times": {"this_property": ["r²SCAN+U single point with electric field gradients (18 atoms, 54 k-points, spin-polarised): 2.3 min on 16 vCPUs (Intel Xeon).", "r²SCAN+U single point (18 atoms, 54 k-points, spin-polarised): 2.5 min on 16 vCPUs (Intel Xeon).", "Together these used 77 vCPU-minutes."]}}